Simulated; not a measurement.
{"formula": "Rb2NpBr2Cl4", "space_group": "I4/mmm", "property": "electric field gradients and quadrupole couplings", "method": {"name": "r²SCAN+U (U = 1 eV on Np)", "program": "dft", "known_error": "In our tests on 74 crystals, none a known magnet or with a U, 83 quadrupole couplings lay typically 10% from the measured ones, but small ones can be far off, and in four salts with nearly degenerate d orbitals Fe's Mössbauer splittings were mostly 1.6 to 3 times too large."}, "notes": ["The gradients are for atoms at rest. Vzz is the tensor's principal value of largest size. A coupling is the size of eQVzz/h, for the isotope's tabulated quadrupole moment Q (Stone, IAEA, INDC(NDS)-0833, 2021).", "Spin–orbit coupling is left out, which can move the gradients at and beside Np. In our tests it moved some heavy elements' by next to nothing, and Bi's in Bi₂Se₃ by over half.", "The gradients are those of the magnetic state, whose order, uneven filling of the orbitals or slight distortion can give a site a gradient or an asymmetry that the structure's symmetry forbids. Where it makes a site's atoms differ, the largest is given. An NQR line leaves out the hyperfine field of that order, which would split it.", "The remaining notes are on the crystal's structure and ground state.", "The ground state's moments on neptunium are the spins alone, without the orbital moments that spin–orbit coupling brings. The real moments on neptunium, and their order, may be quite different, or they may vanish.", "With spin–orbit coupling a gap in r²SCAN+U is usually too narrow, so it needn't be nearer the real one than the gap without.", "r²SCAN+U can choose the wrong magnetic order, or give one to a crystal that really has none."], "caution": "The crystal's structure or ground state is in some doubt; see the notes after the results.", "values": {"sites": {"Rb": {"Vzz_1e21_V_per_m2": 0.53, "asymmetry": 0.0, "isotope": "87Rb", "quadrupole_coupling_size_MHz": 1.7, "highest_NQR_line_MHz": 0.851}, "Np": {"Vzz_1e21_V_per_m2": null}, "Br": {"Vzz_1e21_V_per_m2": 6.9, "asymmetry": 0.0, "isotope": "79Br", "quadrupole_coupling_size_MHz": 51.5, "highest_NQR_line_MHz": 25.7}, "Cl": {"Vzz_1e21_V_per_m2": 2.78, "asymmetry": 0.13, "Vzz_axis": "at right angles to c (towards a neighbouring Np)", "isotope": "35Cl", "quadrupole_coupling_size_MHz": 5.49, "highest_NQR_line_MHz": 2.75}}}, "structure": {"cell": {"a": 7.473, "c": 10.831}, "sites": [["Rb", "4d", 0, 0.5, 0.25], ["Np", "2a", 0, 0, 0], ["Br", "4e", 0, 0, 0.2562], ["Cl", "8h", 0.2458, 0.2458, 0]], "relaxed_in": "r²SCAN+U (U = 1 eV on Np)", "starting_structure": "a calculated one from the Alexandria database"}, "ground_state": {"method": "r²SCAN+U", "program": "dft", "energy_above_hull_meV_per_atom": 7, "magnetic_order": "antiferromagnetic", "kind_of_order_is_decided_in_this_method": false}, "notes_on_the_results": {"notes": ["In 10²¹ V/m², Vzz comes out as +14.1 (asymmetry 0.00) at Np. That isn't given as a value, since the f shell may be partly filled, and this calculation can't be relied on for which of its orbitals are filled.", "Among the atoms of Cl, Vzz lies along 2 different directions.", "By Löwdin's projections, Cl's p orbital along the axis of Vzz holds 1.74 electrons, and the two across it 1.86 each on average. These counts move charge from anions to cations, so they compare only between sites with like neighbours, and to about 0.03 electron. In our tests an imbalance of under 0.2 electron followed the gradient poorly.", "The remaining notes are on the crystal's structure and ground state.", "The magnetic order is undecided, since the lowest states are too close to rank with confidence. The spins lie 7.5 Å or more apart and hardly couple, so they would be paramagnetic at all but the lowest temperatures.", "The gap depends on the order: in r²SCAN+U and on the same k-points, another state, with a net moment of 3.0 μB per formula unit, has a gap that is 0.17 eV narrower.", "The electrons with a U may settle in several states, and this is the lowest that a search found in this cell."]}, "run_times": {"this_property": ["r²SCAN+U single point with electric field gradients (18 atoms, 64 k-points, spin-polarised): 23 s on 16 vCPUs (Intel Xeon).", "r²SCAN+U single point (18 atoms, 64 k-points, spin-polarised): 15 s on 16 vCPUs (AMD EPYC).", "Together these used 10 vCPU-minutes."]}}